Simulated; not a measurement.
{"formula": "AgBr4Cl", "space_group": "P-1", "property": "effective masses", "method": {"name": "r²SCAN+rVV10 without spin–orbit coupling or phonons, as the bare bands' conductivity masses, averaged over each edge's carriers at 300 K", "program": "The DFT code and BoltzTraP2 26.3.1"}, "notes": ["A carrier's mass is the harmonic mean over directions.", "The distance to the next band is the least at one k-point, among the states within 0.1 eV of the edge.", "Coordinates of k are in the reciprocal axes of the conventional cell.", "The remaining notes are on the crystal's structure and ground state.", "r²SCAN+rVV10 puts Cu's and Ag's filled d levels too high, so such a compound's gap is typically 1 to 2 eV too narrow, and can close."], "caution": "Some of these results are doubtful; see the notes after them.", "structure": {"cell": {"a": 5.557, "b": 8.069, "c": 8.274, "alpha": 103.3, "beta": 93.48, "gamma": 102.48}, "sites": [["Ag", "2i", 0.2027, 0.3242, 0.0592], ["Br", "2i", 0.1575, 0.051, 0.7768], ["Br", "2i", 0.2441, 0.1413, 0.3077], ["Br", "2i", 0.297, 0.6769, 0.9957], ["Br", "2i", 0.2901, 0.6544, 0.3134], ["Cl", "2i", 0.2974, 0.6329, 0.5884]], "relaxed_in": "r²SCAN+rVV10", "starting_structure": "a calculated one from the Alexandria database"}, "values": {"electron_mass_mₑ": 0.56, "electron_masses_by_direction_mₑ": {"along c": 0.19, "at 12° from the normal to the bc plane": 10, "at 18° from b": 40}, "electron_density_of_states_mass_mₑ": 4.3, "effective_density_of_conduction_states_at_300_K_per_cm3": 2.2e+20, "conduction_bottom_at": "near k = (0.18, 0.01, −0.5)", "distance_to_the_next_conduction_band_eV": 0.0, "hole_mass_mₑ": 2.1, "hole_masses_by_direction_mₑ": {"along a": 0.74, "at 17° from [011]": 17, "at 15° from [01−1]": 25}, "hole_density_of_states_mass_mₑ": 5.6, "effective_density_of_valence_states_at_300_K_per_cm3": 3.3e+20, "valence_top_at": "zone-boundary point k = (0.5, 0, 0)", "distance_to_the_next_valence_band_eV": 0.01}, "ground_state": {"method": "r²SCAN+rVV10", "program": "dft", "energy_above_hull_meV_per_atom": 70, "magnetic_order": "none"}, "notes_on_the_results": {"notes": ["HSE06 puts the valence top at zone-boundary point k = (0.5, 0, −0.5), so the holes' masses may differ from these.", "The gap of these bands, 1.34 eV, is well under HSE06's with spin–orbit coupling, 2.25, so a light band's mass is probably too light.", "The remaining notes are on the crystal's structure and ground state.", "The crystal's relaxation moved far from the starting structure.", "The crystal's strongest bonds, judged by their lengths, formed layers before its relaxation, and now form a three-dimensional network."], "on_the_method": {"known_error": "These bands' gap is far from HSE06's, which our tests don't cover, and a light band's mass can then be off by a factor of two or more."}}, "run_times": {"this_property": ["r²SCAN+rVV10 single point with band energies, 5 runs (12 atoms, 36 k-points): from 9 s (bands at 82 k-points) to 44 s (bands at 320 k-points) on 16 vCPUs (Intel Xeon), summing to 1.8 min.", "r²SCAN+rVV10 single point with band energies (12 atoms, 36 k-points, bands at 2 k-points): 25 s on 4 vCPUs (Intel Xeon).", "BoltzTraP2, band interpolation and Boltzmann transport (12 atoms, 8 bands, 598 irreducible k-points): 7 s on 4 vCPUs (AMD EPYC).", "Together these used 31 vCPU-minutes."]}}